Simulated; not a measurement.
{"formula": "EuMg2Si2", "space_group": "I4/mmm", "property": "orbital make-up of the electronic states", "method": {"name": "r²SCAN, with Löwdin's projections of the states", "program": "our DFT code", "known_error": "In our tests on 61 crystals, our DFT code and VASP agreed within 0.05 eV on a centre and 1 point on a share nine times in ten, but another choice of orbitals often changes a share by 10 to 60% of itself, and typically moves a centre by 0.1 eV, or by 0.3 for an early metal's d and 0.7 for a metal's p."}, "notes": ["Our DFT code projects the states on free atoms' orbitals, made orthogonal by Löwdin's method, and our own script averages over energy, so counts and shares are approximate.", "A shell's centre is the mean energy of the middle 80% of its filled states, over all its element's atoms, and its marks are the means around their 10% and 90% points. Its count includes its share of the bonds, so a formally empty shell has one too.", "Energies are from the Fermi level, and states are counted down to −12 eV, or −17 for Eu 5d and Si 3p. A shell may have gaps between its marks, so its centre is a mean and needn't be a level. Weight in a distant band can pull a mark far out, and the centre too.", "Densities of states are of both spins, and are converged to about 5%, except beside narrow peaks and in dips. Those at the Fermi level are averaged over about 0.1 eV, so beside a steep edge they take in its tail.", "The rest of the states lies in shells that aren't named, such as most elements' outer s, or in no orbital, as between the atoms. Most metals' empty p shells aren't projected on, so their neighbours' counts and shares take in part of that weight.", "The d shell of Eu is wide enough to take in part of the neighbours' states, so its weight in the filled states and at the Fermi level can be too high.", "These states are calculated without spin–orbit coupling, which would split Eu 4f.", "The remaining notes are on the crystal's structure and ground state.", "r²SCAN puts Eu's filled 4f levels too high, which narrows the gap of a compound of divalent Eu or closes it, and its volume can be 5% too small.", "r²SCAN can choose the wrong magnetic order in a metal."], "caution": "The crystal's structure or ground state is in some doubt; see the notes after the results.", "structure": {"cell": {"a": 4.375, "c": 11.231}, "sites": [["Eu", "2a", 0, 0, 0], ["Mg", "4d", 0, 0.5, 0.25], ["Si", "4e", 0, 0, 0.3937]], "relaxed_in": "r²SCAN", "starting_structure": "a calculated one from the Alexandria database"}, "values": {"filled_shells": {"Eu 5d": {"electrons_per_atom": 1.9, "centre_eV": -3.0, "lower_mark_eV": -8.3, "upper_mark_eV": -0.4}, "Eu 4f": {"electrons_per_atom": 6.8, "centre_eV": -0.52, "lower_mark_eV": -0.6, "upper_mark_eV": -0.4}, "Si 3p": {"electrons_per_atom": 3.6, "centre_eV": -2.77, "lower_mark_eV": -5.5, "upper_mark_eV": -1.0}}, "states_at_the_fermi_level_per_eV_per_atom": 0.41, "mean_states_per_eV_per_atom_in_ranges_from_the_fermi_level": {"−1.5 to 0 eV": 1.19, "−0.3 to 0 eV": 0.48, "0 to 0.3 eV": 0.37, "0 to 1.5 eV": 0.34}, "shares_at_the_fermi_level_percent": {"Si 3p": 30, "Eu 4f": 26, "Eu 5d": 25, "the rest": 20}, "states_at_the_fermi_level_per_eV_per_atom_of_its_element": {"Eu 5d": 0.5, "Eu 4f": 0.53, "Si 3p": 0.31}}, "ground_state": {"method": "r²SCAN", "program": "our DFT code", "energy_above_hull_meV_per_atom": 6, "magnetic_order": "ferromagnetic"}, "notes_on_the_results": {"notes": ["Within 1.5 eV of the Fermi level the density of states, per eV and atom and averaged over about 0.1 eV, is highest (5.11) at −0.55 eV. It stays above half of that from −0.68 to −0.38 eV. Within 1.5 eV of the Fermi level it is lowest (0.27) at +1.15 eV.", "The remaining notes are on the crystal's structure and ground state.", "Learned potentials relaxed some other structures of this formula and put them higher, and DFT didn't calculate them, so one may still be lower."]}, "run_times": {"this_property": ["Our DFT code, r²SCAN single point with density of states (5 atoms, 9×9×9 k-mesh, 16×16×16 k-mesh for the density of states, spin-polarised): 37 s on 16 vCPUs (Intel Xeon)."]}}